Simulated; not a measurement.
{"formula": "SmTe2", "space_group": "P4/nmm", "property": "electron–phonon coupling and superconductivity", "method": {"name": "An attempt at harmonic phonons and their coupling to the electrons by linear response in r²SCAN, without spin–orbit coupling", "program": "our DFT code", "known_error": "In our tests, several metals that have been made had an imaginary phonon in PBEsol, and of the 48 that didn't, three had one in r²SCAN."}, "notes": ["The second relaxation and the linear response have no dispersion forces.", "The remaining notes are on the crystal's structure and ground state.", "Sm is calculated as trivalent, with its 4f electrons held in the core, so their moment and levels are left out. Its PAW file is pslibrary's, regenerated with an added f projector that was set by agreement with VASP.", "The ground state's values with spin–orbit coupling are our DFT code's without it, plus the changes that VASP finds in r²SCAN, since our DFT code can't add it with our PAW files that hold 4f electrons in the core."], "values": {"electron_phonon_coupling_lambda": null, "superconducting_temperature_without_4f_moments_K": null}, "structure": {"origin_choice": 2, "cell": {"a": 4.466, "c": 8.971}, "sites": [["Sm", "2c", 0.25, 0.25, 0.2708], ["Te", "2a", 0.75, 0.25, 0], ["Te", "2c", 0.25, 0.25, 0.6299]], "relaxed_in": "r²SCAN+rVV10", "starting_structure": "a calculated one from the Materials Project"}, "ground_state": {"method": "r²SCAN+rVV10", "program": "our DFT code", "energy_above_hull_meV_per_atom": 16, "magnetic_order_without_4f_moments": "none"}, "notes_on_the_results": {"notes": ["No value is given. In r²SCAN it has an imaginary harmonic phonon, of 4.0i meV at q = (0.5, 0, 0) in the reciprocal axes of the cell that is given. The crystal may distort, or be held by its atoms' own motion, or the functional may be wrong. A mode this small can also come from too few k-points. Over the two modes of that frequency, Te has 84% of the atoms' mean square displacement and Sm 16%. That displacement is 100% in the plane of a and b. Of the mean square motion between Te and its nearest neighbours (Te and Sm), 39% is along the bonds and the rest across them. For the linear response, the crystal was first relaxed again in r²SCAN, where its volume is 1.7% larger."]}, "run_times": {"this_property": ["Our DFT code, r²SCAN single point, 2 runs (6 atoms): 8 s (75 k-points) and 18 s (486 k-points) on 4 vCPUs (Intel Xeon).", "Our DFT code, r²SCAN relaxation (6 atoms, 216 k-points, 5 steps): 12 s on 4 vCPUs (Intel Xeon).", "Our DFT code, r²SCAN DFPT electron–phonon coupling with its ground state, Boltzmann resistivity and Eliashberg equations, stopped early after an imaginary phonon (6 atoms, 216 k-points, 8-point q-mesh): 2.4 min on 16 vCPUs (Intel Xeon).", "Together these used 41 vCPU-minutes."]}}